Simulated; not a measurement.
{"formula": "Sc5Zr4Zn", "space_group": "P4/mmm", "property": "electric field gradients and quadrupole couplings", "method": {"name": "r²SCAN", "program": "dft", "known_error": "These runs use the DFT code's usual PAW data, as the ground state did."}, "notes": ["The gradients are for atoms at rest. Vzz is the tensor's principal value of largest size. A coupling is the size of eQVzz/h, for the isotope's tabulated quadrupole moment Q (Stone, IAEA, INDC(NDS)-0833, 2021). A site's number counts its element's sites in the structure's order.", "The gradients are those of the magnetic state, whose order, uneven filling of the orbitals or slight distortion can give a site a gradient or an asymmetry that the structure's symmetry forbids. Where it makes a site's atoms differ, the largest is given. An NQR line leaves out the hyperfine field of that order, which would split it."], "caution": "Some of these results are doubtful; see the notes after them.", "values": {"sites": {"Sc1": {"Vzz_1e21_V_per_m2": -0.29, "asymmetry": 0.0, "Vzz_axis": "along c", "isotope": "45Sc", "quadrupole_coupling_size_MHz": 1.53, "highest_NQR_line_MHz": 0.328}, "Sc2": {"Vzz_1e21_V_per_m2": -0.12, "asymmetry": 0.0, "Vzz_axis": "along c", "isotope": "45Sc", "quadrupole_coupling_size_MHz": 0.651, "highest_NQR_line_MHz": 0.139}, "Sc3": {"Vzz_1e21_V_per_m2": -0.46, "asymmetry": 0.0, "Vzz_axis": "along c", "isotope": "45Sc", "quadrupole_coupling_size_MHz": 2.43, "highest_NQR_line_MHz": 0.521}, "Zr1": {"Vzz_1e21_V_per_m2": 0.66, "asymmetry": 0.0, "isotope": "91Zr", "quadrupole_coupling_size_MHz": 2.8, "highest_NQR_line_MHz": 0.841}, "Zr2": {"Vzz_1e21_V_per_m2": 0.11, "asymmetry": 0.0, "isotope": "91Zr", "quadrupole_coupling_size_MHz": 0.46, "highest_NQR_line_MHz": 0.138}, "Zn": {"Vzz_1e21_V_per_m2": -2.17, "asymmetry": 0.0, "isotope": "67Zn", "quadrupole_coupling_size_MHz": 6.41, "highest_NQR_line_MHz": 1.92}}}, "structure": {"cell": {"a": 3.225, "c": 21.858}, "sites": [["Sc", "1a", 0, 0, 0], ["Sc", "2g", 0, 0, 0.2089], ["Sc", "2g", 0, 0, 0.4179], ["Zr", "2h", 0.5, 0.5, 0.1049], ["Zr", "2h", 0.5, 0.5, 0.3151], ["Zn", "1d", 0.5, 0.5, 0.5]], "relaxed_in": "r²SCAN", "starting_structure": "a calculated one from the Alexandria database"}, "ground_state": {"method": "r²SCAN", "program": "dft", "energy_above_hull_meV_per_atom": 56, "magnetic_order": "ferrimagnetic", "kind_of_order_is_decided_in_this_method": false}, "notes_on_the_results": {"notes": ["At Zr1, Zr2 and Zn, a coarser mesh of k-points may change the gradient by up to a quarter, or by 0.04 × 10²¹ V/m² where it is small.", "The remaining notes are on the crystal's structure and ground state.", "DFT often gives a metal weak moments that the real one lacks, so this one's may not be real."]}, "run_times": {"this_property": ["r²SCAN single point with electric field gradients (10 atoms, 1,764 k-points, spin-polarised): 2.7 min on 16 vCPUs (Intel Xeon).", "r²SCAN single point with electric field gradients on a coarser k-mesh as a check (10 atoms, 784 k-points, spin-polarised): 8.3 min on 4 vCPUs (Intel Xeon).", "Together these used 76 vCPU-minutes."]}}